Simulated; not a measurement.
{"stack_from_the_bottom_up": "Ru(0001) | Pd2Al3(11-20)", "subject": "The electrical resistance and the adhesion of a clean, sharp join of two conductors, as at the floor of a via in a chip's wiring.", "series": ["Sharp joins with Ru(0001) (what changes is the other conductor, and with it the match of the lattices)", "Sharp joins with Pd2Al3(11-20) (what changes is the other conductor, and with it the match of the lattices)"], "method": {"structure": "Plane-wave PAW r²SCAN in our DFT code, at 0 K, with a smooth cutoff centred on 450 eV and no spin–orbit coupling. The slab has 110 atoms and 76 Å², with vacuum beyond it and a dipole correction. Its crystals share one plane lattice, at which each bulk was relaxed along the normal. Each lead's outer planes keep that bulk's spacing, and the upper ones move as one block. The rest was relaxed with 10 k-points in the plane and 0.2 eV of Gaussian smearing, without spin.", "search": "The learned potentials PET-MAD-XS and PET-MAD proposed forms, in 360 relaxations and short anneals. Those varied each crystal's translation and twin, and the number of each lead's atoms at its face (by whole formula units), which come from or go to its bulk. 2 of 2 independent searches ended within 0.01 J/m² of PET-MAD's lowest. r²SCAN relaxed 6 forms, and the lowest that kept both leads' crystals whole is given, whose start PET-MAD had put 0.01 J/m² over its own. The faces, their terminations and orientation, and the repeat were chosen, and not searched. The interfaces were kept sharp, so mixing and reaction weren't tried.", "resistance": "Landauer transmission at zero bias between two semi-infinite perfect crystals, from plane-wave PAW DFT in our DFT code, in r²SCAN, PBEsol and LAK (the meta-GGA of Lebeda, Aschebrock and Kümmel), all on one structure. The junction's potential comes from a slab of 220 atoms, with about 15 Å or more of each crystal, k-points that span 38 Å or more, a Gaussian smearing of 0.1 eV and no search for lower electronic states. Each crystal's potential comes from a bulk run of its own. The plane waves fade out smoothly around 450 eV in r²SCAN, 360 eV in PBEsol and 570 eV in LAK. The conductance per area, G, is averaged over the electrons' energies at 300 K, with the atoms at rest, and is summed over 74 inequivalent k-points in r²SCAN, on a fixed mesh of 18×8. With G₁ and G₂ the perfect crystals' ballistic conductances, the specific resistance is 1/G − (1/G₁ + 1/G₂)/2, a formula that takes the arriving electrons' directions to be randomised. 1 fΩ m² is 10⁻¹⁵ Ω m².", "adhesion": "The work of adhesion parts two materials. A bare lead is left with a perfect, pure face, for which any atoms come from or go to its bulk. Each half keeps the stack's plane lattice, and was shaken and relaxed by r²SCAN, with no search for reconstructions. The energies are single points with 22 k-points and 0.15 eV of smearing, extrapolated to none, each with a search for lower electronic states, which tries other magnetic orders in r²SCAN only. PBEsol and RPBE use r²SCAN's structures, scaled evenly to their own mean volume of the two leads."}, "checks_and_errors": {"resistance": "This method missed its lab check. On sharp joins of 27 pairs of elemental metals, the main method differed from the resistances measured in cold, mostly sputtered multilayers by a factor of 1.8 on average, with 16 too high, and several off by over threefold. A magnet counted by a quarter of the sum of its two spins' resistances. Without the 4 pairs that mix most in those samples the mean factor was 1.6. Where two pairs' measurements differ by over 75%, it ordered them rightly 83% of the time. Through a layer of h-BN it was many orders of magnitude under the one measurement, whose transferred sheet may not have been in clean contact. We found no usable measurement for a conducting liner, a residue or a compound's join. As a second code, SIESTA with TBtrans repeated 88 of our smaller junctions in PBEsol, on the same structures and by the same formula. Of those, 53 had a liner or residue, and 81 were drawn at random. It gave no result on 2 more. It hadn't finished 2 more. Our DFT code's whole resistance differed from SIESTA's by a median 1.9%, and by at most 17%.", "adhesion": "Works of adhesion missed our lab check, on 12 similar pairs, nearly all with Cu. Clean cells at 0 K differed from the measurements, most of which were made hot, by 99% of their size on average (10 too high).", "our_tests_of_these_stacks": "In 12 stacks, longer leads with refined k-points moved the resistance by under 4%, but by 9% through graphene. In eight, denser k-points moved the work by under 1%. Relaxing 4 Å more of each lead moved the work by up to 3%, and the resistance by up to 4% in six joins and by 5, 9 and 21% through three crystalline films. In 12 joins drawn at random, a search of twice the effort from another seed found a form over 0.01 J/m² lower once, by 0.02 J/m². Another orientation can change both values far more. ", "limits": "A real join is often rough, mixed or contaminated. A small repeat has no widely spaced misfit dislocations, and fixes the crystals' orientation and strain."}, "layers_in_r²SCAN": {"lower Ru": {"crystal": "hcp", "surface_cells": 12, "principal_strains_in_the_plane_percent": [2.0, -2.3], "strain_along_the_normal_percent": 0.1}, "upper Pd2Al3": {"crystal": "D513", "surface_cells": 2, "principal_strains_in_the_plane_percent": [2.4, -1.9], "strain_along_the_normal_percent": -0.1, "least_angle_between_its_closest_rows_and_those_of_the_crystal_below_deg": 0}, "atoms_added_to_the_lower_and_the_upper_lead's_perfect_face": [0, 0]}, "resistance": {"by_method": {"r²SCAN": {"specific_resistance_fOhm_m2": 2.37, "conductance_per_fOhm_m2": 0.279, "perfect_crystal's_ballistic_conductance_per_fOhm_m2": {"lower Ru": 1.68, "upper Pd2Al3": 0.545}, "percent_of_channels_reflected": {"lower Ru": 83.4, "upper Pd2Al3": 48.8}, "percent_that_must_reflect_for_want_of_a_channel_at_the_same_wavevector_of_this_cell": {"lower Ru": 68.0, "upper Pd2Al3": 0.0}, "change_in_the_resistance_on_every_other_k_point_percent": -1.3}, "PBEsol": {"specific_resistance_fOhm_m2": 2.36, "conductance_per_fOhm_m2": 0.2813, "perfect_crystal's_ballistic_conductance_per_fOhm_m2": {"lower Ru": 1.67, "upper Pd2Al3": 0.557}, "percent_of_channels_reflected": {"lower Ru": 83.2, "upper Pd2Al3": 49.5}, "percent_that_must_reflect_for_want_of_a_channel_at_the_same_wavevector_of_this_cell": {"lower Ru": 67.0, "upper Pd2Al3": 0.0}, "change_in_the_resistance_on_every_other_k_point_percent": -1.3}, "LAK": {"specific_resistance_fOhm_m2": 2.35, "conductance_per_fOhm_m2": 0.28, "perfect_crystal's_ballistic_conductance_per_fOhm_m2": {"lower Ru": 1.69, "upper Pd2Al3": 0.541}, "percent_of_channels_reflected": {"lower Ru": 83.4, "upper Pd2Al3": 48.2}, "percent_that_must_reflect_for_want_of_a_channel_at_the_same_wavevector_of_this_cell": {"lower Ru": 68.0, "upper Pd2Al3": 0.0}, "change_in_the_resistance_on_every_other_k_point_percent": -1.6}}, "range_across_methods_as_percent_of_their_mean": 0.8, "what_it_adds_to_a_via_of_10_by_10_nm_in_r²SCAN_ohm": 23.7, "specific_resistance_if_the_join_scattered_every_electron_at_random_from_r²SCAN's_leads_fOhm_m2": 1.21}, "adhesion": {"lower Ru | upper Pd2Al3": {"work_of_adhesion_J_m2": {"r²SCAN": 3.56, "PBEsol": 3.77, "RPBE": 2.93}, "work_functions_of_the_parted_faces_in_r²SCAN_eV": {"lower half": 4.98, "upper half": 4.77}}}, "with_copper_for_comparison": {"Cu(111) | Ru(0001)": {"specific_resistance_fOhm_m2": {"r²SCAN": 1.05, "PBEsol": 1.06, "LAK": 1.04}, "work_of_adhesion_J_m2": {"r²SCAN": 3.33, "PBEsol": 3.56, "RPBE": 2.57}}, "Cu(111) | Pd2Al3(11-20)": {"specific_resistance_fOhm_m2": {"r²SCAN": 0.686, "PBEsol": 0.663, "LAK": 0.698}, "work_of_adhesion_J_m2": {"r²SCAN": 2.47, "PBEsol": 2.62, "RPBE": 1.84}}}, "bonds_and_charges_in_r²SCAN": {"lower Ru | upper Pd2Al3": {"spacing_of_the_two_first_layers_A": 2.24, "their_ranges_of_heights_A": [0.12, 0.24], "pairs_of_the_two_materials": {"Ru-Al": {"shortest_A": 2.54, "within_3.19_A": {"per_nm2": 26.4, "mean_A": 2.76}}, "Ru-Pd": {"shortest_A": 2.71, "within_3.41_A": {"per_nm2": 15.8, "mean_A": 2.82}}}, "atoms_at_the_interface": {"lower Ru": {"Ru": {"atoms": 12, "mean_bader_charge_e": -0.33}}, "upper Pd2Al3": {"Al": {"atoms": 6, "mean_bader_charge_e": 1.78}, "Pd": {"atoms": 4, "mean_bader_charge_e": -1.93}}}}, "the leads' deeper relaxed planes": {"lower Ru": {"Ru": {"atoms": 24, "mean_bader_charge_e": 0.01}}, "upper Pd2Al3": {"Al": {"atoms": 12, "mean_bader_charge_e": 1.81}, "Pd": {"atoms": 8, "mean_bader_charge_e": -2.63}}}, "net_bader_charge_e_per_nm2": {"lower Ru": -4.8, "upper Pd2Al3": 4.8}}, "structure": {"about": "The relaxed slab. Its first 24 atoms and its next 20 are perfect crystal, which the lower and the upper lead continue.", "cell_A": [[5.2855, 0.0, 0.0], [0.0, 14.3312, 0.0], [0.0, 0.0, 33.0]], "atoms_A": [["Ru", 0.0, 0.008, 8.633], ["Ru", 3.964, 2.396, 8.633], ["Ru", 2.643, 4.785, 8.633], ["Ru", 1.321, 7.173, 8.633], ["Ru", 0.0, 9.562, 8.633], ["Ru", 3.964, 11.95, 8.633], ["Ru", 2.643, 0.008, 8.633], ["Ru", 1.321, 2.396, 8.633], ["Ru", 0.0, 4.785, 8.633], ["Ru", 3.964, 7.173, 8.633], ["Ru", 2.643, 9.562, 8.633], ["Ru", 1.321, 11.95, 8.633], ["Ru", 1.321, 13.527, 6.5], ["Ru", 0.0, 1.585, 6.5], ["Ru", 3.964, 3.973, 6.5], ["Ru", 2.643, 6.362, 6.5], ["Ru", 1.321, 8.75, 6.5], ["Ru", 0.0, 11.139, 6.5], ["Ru", 3.964, 13.527, 6.5], ["Ru", 2.643, 1.585, 6.5], ["Ru", 1.321, 3.973, 6.5], ["Ru", 0.0, 6.362, 6.5], ["Ru", 3.964, 8.75, 6.5], ["Ru", 2.643, 11.139, 6.5], ["Al", 0.619, 1.563, 23.549], ["Al", 0.619, 8.729, 23.549], ["Al", 4.028, 3.94, 23.549], ["Al", 4.028, 11.105, 23.549], ["Al", 2.496, 6.353, 23.549], ["Al", 2.496, 13.518, 23.549], ["Pd", 1.462, 3.953, 23.549], ["Pd", 1.462, 11.119, 23.549], ["Pd", 5.062, 6.34, 23.549], ["Pd", 5.062, 13.505, 23.549], ["Al", 0.619, 5.146, 25.656], ["Al", 0.619, 12.312, 25.656], ["Al", 4.028, 7.523, 25.656], ["Al", 4.028, 0.357, 25.656], ["Al", 2.496, 9.935, 25.656], ["Al", 2.496, 2.77, 25.656], ["Pd", 1.462, 7.536, 25.656], ["Pd", 1.462, 0.37, 25.656], ["Pd", 5.062, 9.922, 25.656], ["Pd", 5.062, 2.757, 25.656], ["Ru", 1.346, 13.518, 14.933], ["Ru", 0.019, 1.514, 14.98], ["Ru", 3.963, 3.959, 15.036], ["Ru", 2.628, 6.322, 15.026], ["Ru", 1.29, 8.786, 14.975], ["Ru", 5.26, 11.133, 14.922], ["Ru", 3.984, 13.472, 14.977], ["Ru", 2.647, 1.516, 15.019], ["Ru", 1.324, 3.918, 15.04], ["Ru", 5.28, 6.385, 15.044], ["Ru", 3.951, 8.794, 15.001], ["Ru", 2.626, 11.186, 14.986], ["Ru", -0.005, -0.008, 12.888], ["Ru", 3.974, 2.41, 12.929], ["Ru", 2.639, 4.778, 12.942], ["Ru", 1.321, 7.171, 12.917], ["Ru", 5.271, 9.541, 12.869], ["Ru", 3.955, 11.935, 12.855], ["Ru", 2.661, -0.002, 12.882], ["Ru", 1.33, 2.38, 12.918], ["Ru", 5.28, 4.785, 12.939], ["Ru", 3.949, 7.161, 12.938], ["Ru", 2.626, 9.569, 12.91], ["Ru", 1.322, 11.938, 12.874], ["Ru", 1.319, 13.529, 10.761], ["Ru", -0.003, 1.588, 10.775], ["Ru", 3.96, 3.977, 10.785], ["Ru", 2.64, 6.356, 10.779], ["Ru", 1.318, 8.742, 10.764], ["Ru", -0.003, 11.13, 10.754], ["Ru", 3.963, 13.525, 10.758], ["Ru", 2.646, 1.59, 10.78], ["Ru", 1.318, 3.97, 10.786], ["Ru", 5.278, 6.357, 10.788], ["Ru", 3.95, 8.735, 10.764], ["Ru", 2.637, 11.127, 10.75], ["Al", 0.603, 5.136, 17.172], ["Al", 0.611, 12.321, 17.102], ["Al", 4.026, 7.342, 17.173], ["Al", 4.038, 0.421, 17.202], ["Al", 2.485, 9.846, 17.186], ["Al", 2.508, 2.95, 17.199], ["Pd", 1.454, 7.459, 17.329], ["Pd", 1.476, 0.484, 17.325], ["Pd", 5.05, 9.826, 17.312], ["Pd", 5.08, 2.817, 17.341], ["Al", 0.649, 8.719, 19.355], ["Al", 0.597, 1.575, 19.369], ["Al", 4.029, 11.089, 19.3], ["Al", 4.027, 3.946, 19.383], ["Al", 2.495, 13.53, 19.307], ["Al", 2.502, 6.351, 19.379], ["Pd", 1.462, 11.124, 19.28], ["Pd", 1.474, 3.967, 19.382], ["Pd", 5.062, 13.5, 19.288], ["Pd", 5.054, 6.33, 19.374], ["Al", 0.621, 12.309, 21.418], ["Al", 0.62, 5.149, 21.468], ["Al", 4.03, 0.338, 21.428], ["Al", 4.027, 7.533, 21.458], ["Al", 2.498, 2.759, 21.462], ["Al", 2.493, 9.956, 21.423], ["Pd", 1.465, 0.362, 21.449], ["Pd", 1.467, 7.546, 21.466], ["Pd", 5.056, 2.749, 21.469], ["Pd", 5.058, 9.928, 21.446]]}, "run_times": ["r²SCAN relaxation of a bulk crystal, in our DFT code (2 atoms): 7 s on 8 vCPUs (AMD EPYC).", "r²SCAN relaxation of a bulk crystal, in our DFT code (5 atoms): 33 s on 16 vCPUs (Intel Xeon).", "r²SCAN relaxation of the bulk crystals on their common plane lattice, in our DFT code (5 atoms): 76 s on 16 vCPUs (Intel Xeon).", "search for the stack's forms with the learned potentials PET-MAD-XS and PET-MAD, 2 runs (110 atoms): 674 to 762 s each on 16 vCPUs (AMD EPYC).", "r²SCAN relaxation of the stack, in our DFT code, 6 runs (110 atoms): 569 to 1,840 s each on 16 vCPUs (AMD EPYC, Intel Xeon).", "r²SCAN single point, in our DFT code (110 atoms): 53 s on one H100.", "r²SCAN relaxation of one of the parted halves, in our DFT code, 2 runs (50 to 60 atoms): 54 to 178 s each on 16 vCPUs (Intel Xeon).", "r²SCAN single point, in our DFT code, 2 runs (50 to 60 atoms): 208 to 1,125 s each on 16 vCPUs (AMD EPYC, Intel Xeon).", "PBEsol relaxation of a bulk crystal, in our DFT code (2 atoms): 10 s on 8 vCPUs (AMD EPYC).", "PBEsol relaxation of a bulk crystal, in our DFT code (5 atoms): 59 s on 16 vCPUs (Intel Xeon).", "PBEsol single point, in our DFT code, 2 runs (50 to 60 atoms): 177 to 492 s each on 16 vCPUs (Intel Xeon).", "RPBE relaxation of a bulk crystal, in our DFT code (2 atoms): 7 s on 8 vCPUs (AMD EPYC).", "RPBE relaxation of a bulk crystal, in our DFT code (5 atoms): 68 s on 16 vCPUs (Intel Xeon).", "RPBE single point, in our DFT code, 2 runs (50 to 60 atoms): 327 to 439 s each on 16 vCPUs (Intel Xeon).", "PBEsol single point, in our DFT code (110 atoms): 31 s on one H100.", "RPBE single point, in our DFT code (110 atoms): 32 s on one H100.", "r²SCAN transmission in our DFT code (220 atoms): 108 s on one H100.", "PBEsol transmission in our DFT code (220 atoms): 98 s on one H100.", "LAK transmission in our DFT code (220 atoms): 140 s on one H100."]}